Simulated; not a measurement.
{"formula": "Ba2YNbO6", "space_group": "Fm-3m", "property": "core-level binding energy in X-ray photoemission", "of": {"line": "Y 3d5/2"}, "method": {"name": "HSE06 without the valence electrons' spin–orbit coupling, with a core electron taken out of one atom in a supercell of 40 atoms, and the valence electrons relaxed (ΔSCF)", "program": "dft", "known_error": "In our tests without moments, this calculation in HSE06 put 15 measured lines of elements past Ti too low by 0.4 to 2.8 eV, so only differences between one element's crystals should be set against measurements."}, "notes": ["The hole leaves the supercell charged. The DFT code adds 0.55 eV for its periodic images, with the electrons' permittivity of 4.4 that it gives in r²SCAN.", "Counted from the valence band's top, an energy tells as much of that top as of the atom's charge, and a spectrum that is counted from the Fermi level would lie higher.", "The energies are the calculation's own, with no measured line to set their scale. In the supercell, the DFT code's search for a lower state of the electrons was off. Satellites, vibrations and surfaces are left out.", "The remaining notes are on the crystal's structure and ground state.", "In a wide-gap oxide of Ti, V, Nb, Ta, Mo or W, the gap in r²SCAN is typically 0 to 15% below the measured edge of absorption, by our tests."], "values": {"binding_energy_from_the_valence_band_top_eV": 152.71, "counted_from": "the valence band's top"}, "structure": {"cell": {"a": 8.46}, "sites": [["Ba", "8c", 0.25, 0.25, 0.25], ["Y", "4a", 0, 0, 0], ["Nb", "4b", 0.5, 0.5, 0.5], ["O", "24e", 0.2641, 0, 0]], "relaxed_in": "r²SCAN", "starting_structure": "a measured one from the Crystallography Open Database"}, "ground_state": {"method": "r²SCAN", "program": "dft", "energy_above_hull_meV_per_atom": 0, "magnetic_order": "none"}, "notes_on_the_results": {"notes": ["The same calculation in plain r²SCAN gives 154.67 eV. Part of that difference is the core's own, and alike in all of the element's crystals."]}, "run_times": {"this_property": ["HSE06 single point (10 atoms, 32 k-points): 9 s on 16 vCPUs (AMD EPYC).", "r²SCAN DFPT permittivity and Born charges with their ground state (10 atoms, 4×4×4 k-mesh, 4×4×4 k-mesh for the field's response in a reduced basis): 1.8 min on 4 vCPUs (Intel Xeon).", "pydefect, image-charge correction: 2 s on 4 vCPUs (AMD EPYC).", "HSE06 ΔSCF core-level binding energy from a ground state and a spin-polarised core-hole run (40 atoms, 2×2×2 k-mesh): 2.5 min on 16 vCPUs (AMD EPYC).", "r²SCAN single point (10 atoms, 32 k-points): 4 s on 4 vCPUs (Intel Xeon).", "r²SCAN ΔSCF core-level binding energy from a ground state and a spin-polarised core-hole run (40 atoms, 2×2×2 k-mesh): 11 s on 16 vCPUs (AMD EPYC).", "Together these used 53 vCPU-minutes."]}}